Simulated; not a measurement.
{"formula": "C6H2O2Br4", "space_group": "P2_1/c", "property": "Bader charges", "method": {"name": "r²SCAN+rVV10, with Bader's analysis of the density", "program": "our DFT code", "known_error": "In our tests on over 100 crystals, our DFT code's and VASP's mean charges of an element differed by 0.01 e in the median, and by about 0.3 e at most, in perchlorates, where our DFT code's match a calculation with all the electrons."}, "notes": ["Sites are numbered by element in the order of the structure's list, and are given only where an element's atoms differ by 0.05 e or more.", "A Bader charge is not an oxidation state: in a salt it's usually smaller, and in an alloy it also counts how the atoms share the space.", "Our own script averages the atoms' charges, and gives any maximum of the density on a bond between two like atoms of a non-metal or metalloid to those atoms.", "The remaining notes are on the crystal's structure and ground state.", "In a crystal of molecules, the gap in r²SCAN+rVV10 was typically 35 to 45% narrower than by G₀W₀ in our tests."], "values": {"mean_charges_e": {"C": 0.2, "H": 0.63, "O": -1.21, "Br": -0.02}, "charges_of_unlike_sites_e": {"C1": -0.03, "C2": -0.03, "C3": 0.67}, "mean_basin_volumes_Å3": {"C": 9.0, "H": 1.8, "O": 15.7, "Br": 33.2}}, "structure": {"cell": {"a": 8.774, "b": 4.702, "c": 13.445, "beta": 126.94}, "sites": [["C", "4e", 0.067, 0.1877, 0.0978], ["C", "4e", 0.1281, 0.6511, 0.4926], ["C", "4e", 0.1984, 0.0364, 0.0918], ["H", "4e", 0.4231, 0.2224, 0.2318], ["O", "4e", 0.3887, 0.0572, 0.1781], ["Br", "4e", 0.1636, 0.0644, 0.7334], ["Br", "4e", 0.3062, 0.6423, 0.9863]], "relaxed_in": "r²SCAN+rVV10", "starting_structure": "a measured one from the Crystallography Open Database"}, "ground_state": {"method": "r²SCAN+rVV10", "program": "our DFT code", "energy_above_hull_meV_per_atom": 221, "magnetic_order": "none"}, "run_times": {"this_property": ["Our DFT code, r²SCAN+rVV10 single point with Bader charges (28 atoms, 96 k-points): 15 s on 16 vCPUs (AMD EPYC)."]}}